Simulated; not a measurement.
{"formula": "SrCaCuSe3", "space_group": "Cmcm", "property": "plasma frequency and Fermi velocity", "method": {"name": "r²SCAN+rVV10", "program": "The DFT code and BoltzTraP2 26.3.1", "known_error": "In our tests on 28 metals, its plasma frequencies missed the measured ones by 13% in the median and were mostly too high, most of all in the magnets Fe and FeSn, at 1.7 and 2.6 times the measured."}, "notes": ["BoltzTraP2 interpolated the bands from 144 irreducible k-points. The sums over the Fermi surface are at 300 K, without spin–orbit coupling. The plasma frequency is Drude's, unscreened. All electrons are taken to have one mean free path λ, which isn't calculated. Correlations that make electrons heavier are left out."], "values": {"plasma_frequency_eV": 1.84, "rms_fermi_velocity_1e5_m_per_s": 2.21, "resistivity_times_mean_free_path_1e-16_ohm_m2": 33.8, "lowest_plasma_frequency_eV": 1.18, "highest_plasma_frequency_eV": 2.46, "resistivity_times_mean_free_path_along_best_axis_1e-16_ohm_m2": 20.1, "resistivity_times_mean_free_path_along_worst_axis_1e-16_ohm_m2": 77.5}, "structure": {"cell": {"a": 4.094, "b": 13.177, "c": 10.886}, "sites": [["Sr", "4c", 0, 0.2512, 0.25], ["Ca", "4a", 0, 0, 0], ["Cu", "4c", 0, 0.5321, 0.25], ["Se", "4c", 0, 0.9314, 0.25], ["Se", "8f", 0, 0.3541, 0.5744]], "relaxed_in": "r²SCAN+rVV10", "starting_structure": "a calculated one from the Alexandria database"}, "ground_state": {"method": "r²SCAN+rVV10", "program": "dft", "energy_above_hull_meV_per_atom": 94, "magnetic_order": "none"}, "notes_on_the_results": {"notes": ["The plasma frequency is 2.46 eV along a, 1.66 along b and 1.18 along c, with a root mean square of 1.84. On their own k-mesh, these sums have 0.65 states per eV and atom at the Fermi level.", "The resistivity times λ is 20.1 × 10⁻¹⁶ Ω m² along a, 38.4 along b and 77.5 along c, with a harmonic mean of 33.8."]}, "run_times": {"this_property": ["r²SCAN+rVV10 single point with band energies, 3 runs (12 atoms, 180 k-points): from 15 s (bands at 66 k-points) to 37 s (bands at 320 k-points) on 16 vCPUs (AMD EPYC), summing to 75 s.", "BoltzTraP2, band interpolation and Boltzmann transport, 2 runs (12 atoms, 7 bands): 2 s (66 irreducible k-points) and 2 s (144 irreducible k-points) on 4 vCPUs (Intel Xeon).", "Together these used 20 vCPU-minutes."]}}